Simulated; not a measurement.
{"formula": "Mg6Rh5Ag", "space_group": "Cmmm", "property": "plasma frequency and Fermi velocity", "method": {"name": "r²SCAN", "program": "The DFT code and BoltzTraP2 26.3.1", "known_error": "In our tests on 28 metals, its plasma frequencies missed the measured ones by 13% in the median and were mostly too high, most of all in the magnets Fe and FeSn, at 1.7 and 2.6 times the measured."}, "notes": ["BoltzTraP2 interpolated the bands from 1283 irreducible k-points. The sums over the Fermi surface are at 300 K, without spin–orbit coupling. The plasma frequency is Drude's, unscreened. All electrons are taken to have one mean free path λ, which isn't calculated. Correlations that make electrons heavier are left out."], "structure": {"cell": {"a": 4.393, "b": 13.183, "c": 6.273}, "sites": [["Mg", "4k", 0, 0, 0.2388], ["Mg", "8n", 0, 0.3287, 0.2447], ["Rh", "2b", 0.5, 0, 0], ["Rh", "4i", 0, 0.1649, 0], ["Rh", "4j", 0, 0.1632, 0.5], ["Ag", "2c", 0.5, 0, 0.5]], "relaxed_in": "r²SCAN", "starting_structure": "a calculated one from the Alexandria database"}, "values": {"plasma_frequency_eV": 5.15, "rms_fermi_velocity_1e5_m_per_s": 6.17, "resistivity_times_mean_free_path_1e-16_ohm_m2": 12.4, "lowest_plasma_frequency_eV": 4.7, "highest_plasma_frequency_eV": 5.48, "resistivity_times_mean_free_path_along_best_axis_1e-16_ohm_m2": 11.2, "resistivity_times_mean_free_path_along_worst_axis_1e-16_ohm_m2": 14.8}, "ground_state": {"method": "r²SCAN", "program": "dft", "energy_above_hull_meV_per_atom": 0, "magnetic_order": "none"}, "notes_on_the_results": {"notes": ["The plasma frequency is 5.48 eV along a, 5.25 along b and 4.70 along c, with a root mean square of 5.15. On their own k-mesh, these sums have 0.40 states per eV and atom at the Fermi level.", "The resistivity times λ is 11.2 × 10⁻¹⁶ Ω m² along a, 11.8 along b and 14.8 along c, with a harmonic mean of 12.4."]}, "run_times": {"this_property": ["r²SCAN single point with band energies, 7 runs (12 atoms, 270 k-points): from 10 s (bands at 88 k-points) to 31 s (bands at 1,283 k-points) on 16 vCPUs (AMD EPYC), summing to 2.0 min.", "BoltzTraP2, band interpolation and Boltzmann transport, 4 runs (12 atoms, 7 bands): from 11 s (88 irreducible k-points) to 17 s (1,283 irreducible k-points) on 4 vCPUs (AMD EPYC), summing to 52 s.", "Together these used 36 vCPU-minutes."]}}